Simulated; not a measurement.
{"step": "Rh(EtCp)(chd)* → Rh(EtCp)* + chd*", "abbreviations": {"EtCp": "ethylcyclopentadienyl, C7H9", "chd": "1,3-cyclohexadiene, C6H8"}, "face": "Rh(100)", "about": "Part of a network of reactions for the thermal atomic layer deposition of Rh on itself. The slab was cut from the crystal at rev-vdW-DF2's lattice (a = 3.811 Å), and is 7.6 Å thick, with its lowest 60% of atoms held. In rev-vdW-DF2 its surface energy is 14% above that of the lowest face that was tried, (111). In rev-vdW-DF2's tests of this slab with Cl, CO and an adatom, a finer k-mesh than the energies' moved an energy of adsorption by up to 0.01 eV (0.6%), a wider cell (where the site was the same) by 0.007 eV (0.4%), and more held layers by 0.02 eV (1.1%), where the percentages are of those energies' mean size.", "method": "Plane-wave PAW DFT in our DFT code. rev-vdW-DF2 made the structures and vibrations, from starts that learned potentials proposed, and r²SCAN+rVV10, optB88-vdW and RPBE are single points on those structures. optB88-vdW is close kin to rev-vdW-DF2, so their agreement shows little, and RPBE has no dispersion, so it binds large fragments too weakly. A star marks what is adsorbed. Each fragment is alone in its cell on a clean face, where a film that grows is crowded and rough. Energies are electronic, with no zero-point energy unless they say so. The slab is Rh125, with its lowest 75 atoms held, in a cell of 1.82 nm² by 27.5 Å, with a dipole correction. Its k-mesh is 2×2 shifted for structures and 3×3 shifted for energies, which are extrapolated from a Gaussian smearing of 0.2 eV. Each energy had a search for lower electronic states. rev-vdW-DF2's also tested for a magnet, and the other methods have spin only where it found one. Wavenumbers are with the slab held still, so by the reduced mass the stretch of a bond to one of its atoms is too low, by up to about half where that atom is much the lighter. Reactants and products are each at their lowest found, and apart, from runs that aren't among those timed here. For a metal complex that any cycle doses, a whole silane, H2, O2, O3 and N2O, that is only among the forms in which it lands from the gas. Free molecules and solids were relaxed in rev-vdW-DF2 too, in cells and meshes of their own, and each method has one cutoff for them and the slab. Atoms count as bonded within 1.22 times the sum of their covalent radii plus 0.1 Å, and hollows of different stacking aren't told apart.", "search": "The learned potential PET-MAD began 64 scans, and refined the lowest, which it also tried at 24 other places. Another learned potential climbed from 32 copies of the lowest tops. DFT tried 3 of the lowest paths, and a lower one may exist. Moves between sites and conformers are taken to be faster than the step. One calculator jumped between all these structures, which is the likely cause of any warning on its trajectory's energy.", "known_errors": ["Against 15 barriers of small molecules on Ru, Rh, Ir and NiAl, derived from measurements (three are those of functionals that match molecular beams, one of them RPBE), the mean absolute error was 0.41 eV (46% of the mean size) in rev-vdW-DF2, 0.50 (55%) in r²SCAN+rVV10, 0.35 (39%) in optB88-vdW and 0.16 (18%) in RPBE. On average rev-vdW-DF2 put the 7 from the gas 0.56 eV (77%) too low, the 5 splittings on the surface 0.29 eV (31%) too low and the 3 recombinations 0.28 eV (22%) too high. In rev-vdW-DF2, 29 differences between them of over 0.2 eV (0.87 on average) were 58% off, and 86% had the right sign. So rev-vdW-DF2 missed our pass mark (0.2 eV and 25%, with differences under 50% off and 85% right in sign). RPBE met it. Trends between faces are barely tested. No measured case had a halogen, a precursor or a large ligand, or was on Mo or a silicide.", "In all 26 whole reactions that were checked against tabulated enthalpies (of metal halides, carbonyls and RuO₄), all four methods put the way from the gaseous precursor to the film too far uphill, by a mean 1.6 to 1.9 eV a molecule (47% to 57% of the mean size). Their spread doesn't show this error, and how it's shared among the steps is unknown.", "A random 162 steps were searched again on PET-MAD alone, about three times as hard and from another seed. In rev-vdW-DF2 its top was over 0.1 eV lower (about 14% of a typical barrier) in 24, and that much higher in 11. Only 10 of the lower ones were converged saddles that lead to the products, and those were at most 0.5 eV lower.", "As a test of the program alone, VASP made r²SCAN+rVV10 single points on the same structures for 1099 steps of smaller fragments without spin. Its barriers differed from our DFT code's by a mean 0.004 eV (0.6% of their mean size), and by at most 0.03."], "outcome": "On the lowest proposed path DFT couldn't converge this step's saddle, so the barrier is only an estimate, which may be too high or too low. The top is no stationary point: DFT relaxed it with its reacting coordinates held where PET-MAD's path was highest, and with springs on any other bond within the adsorbate that was about to part. ", "reaction_energy_eV": {"rev-vdW-DF2": -2.67, "r²SCAN+rVV10": -2.88, "optB88-vdW": -2.7, "RPBE": -2.22, "range": "0.66 eV, 25% of their mean size (0.21 eV without RPBE)", "signs": "agree"}, "in_rev-vdW-DF2": {"apart": {"Rh(EtCp)(chd)*": "C to 1 Rh (×5)", "Rh(EtCp)*": "Rh to 4 Rh", "chd*": "C to 1 Rh (×4); H to 1 Rh"}, "at_the_top": {"bonds_to_the_slab_Å": {"C9–Rh(s)": [2.28], "C10–Rh(s)": [2.13], "C12–Rh(s)": [2.14], "C14–Rh(s)": [2.11], "C16–Rh(s)": [2.25]}, "own_bonds_Å": {"C2–C6": 1.53, "C6–C9": 1.51, "C9–C10": 1.47, "C10–C12": 1.48, "Rh1–C14": 2.23, "C12–C14": 1.48, "Rh1–H15": 1.99, "Rh1–C16": 2.29, "C9–C16": 1.45, "C14–C16": 1.49, "Rh1–C18": 2.1, "Rh1–C20": 2.1, "C18–C20": 1.44, "Rh1–C22": 2.14, "C20–C22": 1.43, "C22–C24": 1.51, "C24–C27": 1.54, "Rh1–C30": 2.14, "C18–C30": 1.43, "C27–C30": 1.51}, "bader_charge_e": 0.09, "bader_charges_e": {"Rh1": 0.39, "C2": 0.02, "C6": 0.05, "C9": -0.06, "C10": -0.09, "C12": -0.09, "C14": -0.23, "C16": -0.23, "C18": -0.08, "C20": -0.08, "C22": -0.05, "C24": 0.04, "C27": 0.04, "C30": -0.06}, "work_function_eV": {"clean": 5.37, "with_it": 3.99}, "d_band_centre_of_the_bonded_atoms_when_clean_eV": -1.69, "largest_move_of_a_slab_atom_Å": 0.17, "wavenumbers_cm-1": "27 29 49 50 65 67 72 85 100 131 138 163 218 234 241 305 357 371 383 416 434 452 507 525 556 571 583 593 656 672 743 749 763 771 807 817 820 838 867 868 886 896 923 927 956 978 988 991 995 1029 1049 1052 1104 1105 1127 1147 1163 1205 1213 1231 1235 1253 1258 1303 1316 1327 1349 1357 1391 1397 1399 1402 1429 1434 1439 1446 2605 2816 2879 2886 2894 2906 2910 2925 2948 2969 2996 3010 3021 3035 3041 3077 3091", "structure_Å": "Rh1 0.00 0.00 3.95; C2 0.33 -4.07 3.39; H3 0.71 -3.31 4.10; H4 0.38 -5.05 3.89; H5 1.01 -4.10 2.52; C6 -1.10 -3.76 2.96; H7 -1.75 -3.73 3.86; H8 -1.50 -4.58 2.34; C9 -1.29 -2.45 2.23; C10 -2.63 -1.84 2.07; H11 -3.48 -2.27 2.62; C12 -2.48 -0.37 2.00; H13 -3.15 0.27 2.59; C14 -1.02 -0.09 1.97; H15 -0.60 0.92 2.30; C16 -0.32 -1.38 2.16; H17 0.78 -1.51 2.23; C18 0.39 1.13 5.68; H19 -0.41 1.30 6.40; C20 1.16 -0.08 5.70; H21 0.99 -0.86 6.45; C22 2.02 -0.27 4.58; H23 2.45 -1.27 4.43; C24 2.78 0.87 3.94; H25 3.74 1.00 4.48; H26 3.06 0.58 2.91; C27 1.95 2.17 3.93; H28 1.83 2.52 2.89; H29 2.47 2.99 4.46; C30 0.59 1.97 4.55; H31 -0.13 2.78 4.39; Rh(s) -0.35 -2.41 0.16; Rh(s) -3.06 -2.37 0.05; Rh(s) -3.04 0.30 0.05; Rh(s) -0.36 0.35 0.01"}}, "notes": ["Rh(EtCp)(chd)* is taken as it lands from the gas, with no full bond from its Rh to the slab. A form with one may be much lower, and may be the one in which it lands on another face.", "Whatever has over nine atoms other than H is in a wider cell than the rest. Each energy is taken against its own cell's clean slab.", "In RPBE the reactant lies above the free molecule at this structure, so that method's rates here mean little."], "run_times": ["a search for a fragment's poses with the learned potential PET-MAD (156 atoms): 2,866 s on 16 vCPUs (Intel Xeon).", "a search for a step's saddles with the learned potential PET-MAD (156 atoms): 11,070 s on 16 vCPUs (AMD EPYC).", "rev-vdW-DF2 search for a saddle and its ends in our DFT code, with the learned potential PET-MAD choosing the steps, 2 runs (156 atoms): 1,698 to 34,123 s each on 16 vCPUs (AMD EPYC, Intel Xeon).", "rev-vdW-DF2 relaxation of a slab in our DFT code (125 atoms): 209 s on 16 vCPUs (Intel Xeon).", "a run of our DFT code that needed more memory, 2 runs (125 to 156 atoms): 517 to 1,071 s each on 16 vCPUs (Intel Xeon).", "rev-vdW-DF2 single point on a slab in our DFT code, with a search for lower electronic states, 2 runs (125 to 156 atoms): 631 to 957 s each on 32 vCPUs (Intel Xeon).", "r²SCAN+rVV10 single point on a slab in our DFT code, with a search for lower electronic states, 2 runs (125 to 156 atoms): 551 to 803 s each on 16 vCPUs (Intel Xeon).", "optB88-vdW single point on a slab in our DFT code, with a search for lower electronic states, 2 runs (125 to 156 atoms): 217 to 224 s each on 16 vCPUs (AMD EPYC).", "RPBE single point on a slab in our DFT code, with a search for lower electronic states, 2 runs (125 to 156 atoms): 101 to 243 s each on 16 vCPUs (AMD EPYC, Intel Xeon).", "rev-vdW-DF2 single point on a slab in our DFT code, with a search for lower electronic states (125 atoms): 273 s on 16 vCPUs (Intel Xeon).", "searches for saddles and their ends with a learned potential, and not DFT (156 atoms): 18 s on one shared H100.", "rev-vdW-DF2 force constants of an adsorbate by finite differences in our DFT code, 6 runs (156 atoms): 1,412 to 4,816 s each on 16 vCPUs (AMD EPYC, Intel Xeon)."]}